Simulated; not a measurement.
{"molecule": "CoMe2", "what": "How dimethylcobalt ionises, takes up an electron and breaks into ions, in the gas", "formula": "C2H6Co", "ligands": {"Me": "methyl"}, "about": "Each species is calculated as one molecule in vacuum, in its lowest form found. Molecules are chosen to fill series, and some have never been made.", "series": ["The ions of MMe2, in the gas", "The ions of CoX2, in the gas", "Ions by the loss of Me from MMe2, in the gas", "Ions by the loss of X from CoX2, in the gas"], "method": {"program": "PySCF 2.15.1, with density fitting. Our own code converges most of its orbitals, by direct minimisation, moves the atoms, and does some of its sums in a faster order.", "structures": "Relaxed in ωB97X-D3(BJ) and def2-TZVP (def2-SVP on C and H past 12 atoms), with core potentials beyond Kr, and with diffuse s and p functions for an anion. Differences of its forces gave the harmonic vibrations. Hirshfeld's charges and spins rest on spherical, spin-restricted Hartree–Fock atoms in their ground configurations, with fractional fillings.", "search": "A neutral's shapes, conformers and spins were searched with the learned potential OrbMol-v2, and then with DFT. Each ion was relaxed in its likely spins, first in def2-SVP, from the neutral's structure, from forms that the potential proposed and, with up to 8 atoms, from stretched and bent ones. It's the lowest form that any start reached, even if its bonds changed. Other isomers weren't searched for, and may lie lower.", "energies": "Differences of single points on those structures, with all electrons and scalar relativity (X2C), in x2c-TZVPPall with diffuse s, p and d functions (on H, x2c-TZVPall with a diffuse s). Each electronic state is the lowest found in ωB97X-D3(BJ), and the other methods start from it. Open shells are unrestricted, and so is a singlet where that was found to lower it. The main method is ωB97M-V, whose VV10 term is added after convergence, and B2GP-PLYP is a double hybrid. Each species has the spin that is lowest in ωB97M-V, unless all three other functionals put another lower. PBE0, and r²SCAN more so, tend to spread a hole or an extra electron too widely, which makes such ions too stable. An anion counts only if it holds its electron, in ωB97M-V and at its own structure, since the energy of one that doesn't depends on the basis.", "CCSD(T)": "On BHandHLYP's determinant of the same state, in x2c-QZVPPall with diffuse s to f functions (on H, x2c-TZVPPall with diffuse s and p). The empty orbitals are cut to the natural ones with fillings over about 10⁻⁴, and MP2 adds the rest. The valence is correlated, with the outer core of groups 1 to 12 and the filled d shell of groups 13 and 14. It isn't extrapolated to a complete basis.", "shared_terms": "Every method's value includes the same spin–orbit shift, from two-component X2C with Boettger's screening, in a split-valence basis, with 30% exact and 70% non-collinear Slater exchange, whose spin part is scaled where a transition metal's spin would otherwise change. In tests that scaling itself lowered a state by up to 0.14 eV (2% of an ionisation energy), and which states had it isn't recorded. The shift can also miss much of a degenerate level's lowering, which matters most in small radicals of heavy metals. Adiabatic values and thresholds are for 0 K, with the same unscaled zero-point energies. Vertical ones have none. An affinity is positive where the anion lies below the neutral.", "neutrals_whose_search_was_refined_in_PBE0-D3(BJ)_in_dft": ["CH3"]}, "checks_against_measurements": ["On 24 measured vertical ionisation energies of transition metals' compounds (d⁰ and d¹⁰ halides and oxides, metallocenes and two carbonyls), ωB97M-V is off by a mean of 0.22 eV (2.3%), which passes the limit of 5% that was set beforehand, as do its trends. It had no case like this one, so this counts as unchecked.", "On 23 measured adiabatic ionisation energies of transition metals' compounds (small oxides, carbonyls, Cp compounds and three monofluorides), ωB97M-V is off by a mean of 0.22 eV (2.9%), which passes the limit of 5% that was set beforehand, as do its trends. It had no case like this one, so this counts as unchecked.", "On 36 measured adiabatic electron affinities of transition metals' compounds (mostly oxides and carbonyls, with only two halides), ωB97M-V is off by a mean of 0.20 eV (9.8%), which passes the limit of 12% that was set beforehand, as do its trends. It had no case like this one, so this counts as unchecked.", "On 14 measured vertical detachment energies (two thirds of them of metal halides' closed-shell anions), ωB97M-V is off by a mean of 0.13 eV (2.7%), but that is too few to judge. It gave no value for 1 more. Its mean signed error is -2.0%, and its largest is 0.22 eV. Its differences between related molecules are 17% off, and 5 of the 5 that are clearly not zero have the right sign. The other methods' mean errors are PBE0-D3(BJ) 11.1% on 14, r²SCAN-D4 15.0% on 14, B2GP-PLYP-D3(BJ) 5.4% on 14, CCSD(T) 1.2% on 14.", "On 16 measured thresholds of dissociative ionisation (of halomethanes, three hydrides and three carbonyls), ωB97M-V is off by a mean of 0.25 eV (2.1%), which passes the limit of 3% that was set beforehand, as do its trends. It had no case like this one, so this counts as unchecked.", "Vertical affinities and the other thresholds have no check of their own."], "check_of_the_search": "120 of these molecules, of up to 25 atoms, were drawn at random and calculated again from other starts, with twice the search. Of 63 main-group ones, 59 kept their ionisation energies and adiabatic affinity within 0.05 eV (about 0.5% of an ionisation energy), and in 1 a value changed by over 0.2 eV or only one search found the ion. Of 57 with a transition metal, 54 kept their ionisation energies and adiabatic affinity within 0.05 eV (about 0.5% of an ionisation energy), and in none a value changed by over 0.2 eV or only one search found the ion.", "check_in_a_second_code": "Psi4 1.11 repeated ωB97M-V's single points for 56 small molecules drawn at random, from its own first guess and with no search for the electronic state. Of 99 adiabatic ionisation energies and affinities, 88 agree within 0.02 eV (about 0.2% of an ionisation energy, or 1% of an affinity), and 9 differ by over 0.1 eV. In 8 of those Psi4's total energies are the higher, as they would be if it stopped in a higher state. The median difference is 0.3 meV. ", "doubts": ["Some of these results are doubtful; see the notes after them."], "ionisation": {"vertical_ionisation_energy": {"eV": {"ωB97M-V": 8.8, "PBE0-D3(BJ)": 8.5, "r²SCAN-D4": 8.4, "B2GP-PLYP-D3(BJ)": 8.65, "CCSD(T)": 8.72}, "agreement": "They agree on its sign, and span 0.40 eV (5% of ωB97M-V's).", "of_which_eV": {"spin–orbit": 0.0}}, "adiabatic_ionisation_energy": {"eV": {"ωB97M-V": 7.77, "PBE0-D3(BJ)": 7.68, "r²SCAN-D4": 7.4, "B2GP-PLYP-D3(BJ)": 7.8, "CCSD(T)": 7.66}, "agreement": "They agree on its sign, and span 0.40 eV (5% of ωB97M-V's).", "of_which_eV": {"zero-point": 0.06, "spin–orbit": 0.0}}, "the_ion's_relaxation_from_the_neutral's_structure_in_ωB97M-V_eV": -1.09, "the_orbital_that_is_emptied_in_ωB97M-V": {"percent_on": {"C 2p": 83, "C 2s": 6, "Co 3d": 4, "beyond the free atoms' filled and partly filled shells": 5}, "rms_radius_Å": 2.0, "without_that_electron_it_is_a": "triplet"}}, "attachment": {"vertical_electron_affinity": {"eV": {"ωB97M-V": 1.01, "PBE0-D3(BJ)": 0.93, "r²SCAN-D4": 1.19, "B2GP-PLYP-D3(BJ)": 0.46, "CCSD(T)": 1.04}, "agreement": "They agree on its sign, and span 0.73 eV (72% of ωB97M-V's).", "of_which_eV": {"spin–orbit": 0.0}}, "adiabatic_electron_affinity": {"eV": {"ωB97M-V": 1.4, "PBE0-D3(BJ)": 1.3, "r²SCAN-D4": 1.53, "B2GP-PLYP-D3(BJ)": 0.98, "CCSD(T)": 1.47}, "agreement": "They agree on its sign, and span 0.55 eV (39% of ωB97M-V's).", "of_which_eV": {"zero-point": 0.06, "spin–orbit": 0.0}}, "anion's_vertical_detachment_energy": {"eV": {"ωB97M-V": 1.32, "PBE0-D3(BJ)": 1.21, "r²SCAN-D4": 1.54, "B2GP-PLYP-D3(BJ)": 0.83, "CCSD(T)": 1.32}, "agreement": "They agree on its sign, and span 0.71 eV (54% of ωB97M-V's).", "of_which_eV": {"spin–orbit": 0.0}}, "the_ion's_relaxation_from_the_neutral's_structure_in_ωB97M-V_eV": -0.33, "the_extra_electron's_orbital_in_the_relaxed_anion_in_ωB97M-V": {"percent_on": {"Co 3d": 60, "Co 4s": 34}, "rms_radius_Å": 1.5, "without_that_electron_it_is_a": "quartet"}}, "breaking": {"a_threshold_is": "The least energy that an electron has to bring, for two parts at rest in their lowest forms. An ion can appear later than that, since no barrier or rate of breaking is calculated, and attachment happens only at the molecule's resonances, which aren't calculated either. A negative threshold means that the step gives out energy. To break a bond into neutrals or an ion pair, an electron usually has to excite the molecule first, which can take several eV more than the energy given. Only the breaks that are listed were calculated, and another, such as one within a ligand or the loss of H2 or HX, may need less.", "breaks": [{"parts": [{"species": "CoMe", "name": "methylcobalt", "spins": {"CoMe": "triplet", "CoMe⁺": "quartet", "CoMe⁻": "quartet"}, "in_ωB97M-V_eV": {"adiabatic ionisation energy": 7.62, "adiabatic electron affinity": 0.51}}, {"species": "CH3", "name": "methyl radical", "spins": {"CH3": "doublet", "CH3⁺": "singlet", "CH3⁻": "singlet"}, "in_ωB97M-V_eV": {"adiabatic ionisation energy": 9.74, "adiabatic electron affinity": 0.05}}], "thresholds": [{"bond dissociation energy at 0 K": "CoMe2 → CoMe + CH3", "eV": {"ωB97M-V": 2.09, "PBE0-D3(BJ)": 2.11, "r²SCAN-D4": 1.89, "B2GP-PLYP-D3(BJ)": 2.44, "CCSD(T)": 2.24}, "agreement": "They agree on its sign, and span 0.55 eV (26% of ωB97M-V's).", "of_which_eV": {"zero-point": -0.13, "spin–orbit": -0.01}}, {"dissociative ionisation": "e⁻ + CoMe2 → CoMe⁺ + CH3 + 2 e⁻", "eV": {"ωB97M-V": 9.72, "PBE0-D3(BJ)": 9.58, "r²SCAN-D4": 9.54, "B2GP-PLYP-D3(BJ)": 9.59, "CCSD(T)": 9.73}, "agreement": "They agree on its sign, and span 0.19 eV (2% of ωB97M-V's).", "of_which_eV": {"zero-point": -0.13, "spin–orbit": 0.0}, "dissociation_energy_of_CoMe2⁺_into_these_in_ωB97M-V_eV": 1.95}, {"dissociative ionisation": "e⁻ + CoMe2 → CoMe + CH3⁺ + 2 e⁻", "eV": {"ωB97M-V": 11.83, "PBE0-D3(BJ)": 12.11, "r²SCAN-D4": 12.04, "B2GP-PLYP-D3(BJ)": 12.22, "CCSD(T)": 12.05}, "agreement": "They agree on its sign, and span 0.39 eV (3% of ωB97M-V's).", "of_which_eV": {"zero-point": -0.09, "spin–orbit": -0.01}, "dissociation_energy_of_CoMe2⁺_into_these_in_ωB97M-V_eV": 4.06}, {"dissociative attachment": "e⁻ + CoMe2 → CoMe⁻ + CH3", "eV": {"ωB97M-V": 1.59, "PBE0-D3(BJ)": 1.5, "r²SCAN-D4": 1.23, "B2GP-PLYP-D3(BJ)": 1.72, "CCSD(T)": 1.58}, "agreement": "They agree on its sign, and span 0.49 eV (31% of ωB97M-V's).", "of_which_eV": {"zero-point": -0.17, "spin–orbit": 0.0}, "dissociation_energy_of_CoMe2⁻_into_these_in_ωB97M-V_eV": 2.99}, {"dissociative attachment": "e⁻ + CoMe2 → CoMe + CH3⁻", "eV": {"ωB97M-V": 2.04, "PBE0-D3(BJ)": 2.19, "r²SCAN-D4": 2.02, "B2GP-PLYP-D3(BJ)": 2.49, "CCSD(T)": 2.19}, "agreement": "They agree on its sign, and span 0.47 eV (23% of ωB97M-V's).", "of_which_eV": {"zero-point": -0.16, "spin–orbit": -0.01}, "dissociation_energy_of_CoMe2⁻_into_these_in_ωB97M-V_eV": 3.45}, {"ion pair": "e⁻ + CoMe2 → CoMe⁺ + CH3⁻ + e⁻", "eV": {"ωB97M-V": 9.67, "PBE0-D3(BJ)": 9.65, "r²SCAN-D4": 9.67, "B2GP-PLYP-D3(BJ)": 9.64, "CCSD(T)": 9.68}, "agreement": "They agree on its sign, and span 0.04 eV (0% of ωB97M-V's).", "of_which_eV": {"zero-point": -0.16, "spin–orbit": 0.0}}]}], "notes": ["In ωB97M-V the lowest dissociative ionisation here is e⁻ + CoMe2 → CoMe⁺ + CH3 + 2 e⁻, at 9.72 eV. It's the lowest in the other methods too.", "In ωB97M-V the lowest dissociative attachment here is e⁻ + CoMe2 → CoMe⁻ + CH3, at 1.59 eV. It's the lowest in the other methods too."]}, "structures": [{"species": "CoMe2", "spin": "quartet", "⟨S²⟩_in_ωB97M-V": 3.76, "spins_relaxed": ["doublet", "quartet"], "electronic_energies_of_other_low_spins_over_this_one_eV": {"doublet": {"ωB97M-V": 0.58, "PBE0-D3(BJ)": 0.62, "r²SCAN-D4": 0.23, "B2GP-PLYP-D3(BJ)": 0.44}}, "starts_relaxed": {"by the learned potential": 34, "by DFT": 2}, "in_ωB97X-D3(BJ)": {"parts": [{"part": "Co", "count": 1, "Hirshfeld_charge_e": 0.48, "Hirshfeld_spin": 2.82}, {"part": "Me", "count": 2, "distances_Å": {"Co–C": 1.986}, "Hirshfeld_charge_e": -0.24, "Hirshfeld_spin": 0.09}], "angles_degrees": {"C–Co–C": [147]}, "zero_point_energy_eV": 1.882, "atoms_Å": "Co 0.000 0.000 0.000; C 0.238 1.815 0.770; H -0.426 1.975 1.630; H 0.011 2.595 0.035; H 1.265 1.971 1.118; C 0.566 -1.322 -1.369; H 0.441 -0.929 -2.384; H -0.024 -2.245 -1.302; H 1.619 -1.600 -1.244"}}, {"species": "CoMe2⁺", "spin": "triplet", "⟨S²⟩_in_ωB97M-V": 2.04, "spins_relaxed": ["singlet", "triplet", "quintet"], "starts_relaxed": {"by the learned potential": 36, "by DFT": 5}, "in_ωB97X-D3(BJ)": {"parts": [{"part": "Co", "count": 1, "Hirshfeld_charge_e": 0.66, "Hirshfeld_spin": 2.03}, {"part": "Me", "count": 2, "distances_Å": {"Co–C": 1.895}, "Hirshfeld_charge_e": 0.17, "Hirshfeld_spin": -0.02}], "angles_degrees": {"C–Co–C": [80]}, "zero_point_energy_eV": 1.942, "atoms_Å": "Co 0.000 0.000 0.000; C 0.887 1.670 -0.118; H 0.562 1.885 0.923; H 0.366 2.302 -0.838; H 1.965 1.744 -0.197; C 1.209 -0.381 -1.409; H 1.367 0.305 -2.232; H 0.536 -1.208 -1.723; H 2.140 -0.760 -0.989"}}, {"species": "CoMe2⁻", "spin": "triplet", "⟨S²⟩_in_ωB97M-V": 2.04, "spins_relaxed": ["singlet", "triplet", "quintet"], "starts_relaxed": {"by the learned potential": 32, "by DFT": 5}, "in_ωB97X-D3(BJ)": {"parts": [{"part": "Co", "count": 1, "Hirshfeld_charge_e": -0.1, "Hirshfeld_spin": 1.99}, {"part": "Me", "count": 2, "distances_Å": {"Co–C": 2.02}, "Hirshfeld_charge_e": -0.45, "Hirshfeld_spin": 0.01}], "angles_degrees": {"C–Co–C": [180]}, "zero_point_energy_eV": 1.821, "atoms_Å": "Co 0.000 0.000 0.000; C -0.996 -0.219 -1.744; H -0.343 -0.596 -2.548; H -1.422 0.733 -2.098; H -1.834 -0.930 -1.655; C 0.997 0.218 1.744; H 0.340 0.579 2.552; H 1.436 -0.731 2.090; H 1.824 0.941 1.658"}}], "notes_on_the_results": {"doubts": ["In the reference determinant of B2GP-PLYP-D3(BJ), CoMe2⁺ is a mixture of spins (⟨S²⟩ is 2.37, against 2.00 for a pure triplet), which makes B2GP-PLYP-D3(BJ) less sure.", "In the reference determinant of B2GP-PLYP-D3(BJ), CoMe2⁻ is a mixture of spins (⟨S²⟩ is 2.65, against 2.00 for a pure triplet), which makes B2GP-PLYP-D3(BJ) less sure.", "In the reference determinant of CCSD(T), CoMe is a mixture of spins (⟨S²⟩ is 2.45, against 2.00 for a pure triplet), which makes CCSD(T) and B2GP-PLYP-D3(BJ) less sure.", "In B2GP-PLYP-D3(BJ), CoMe slid away from the electronic state that it started in.", "The methods disagree on the spin of CoMe⁻: the doublet is lower in B2GP-PLYP-D3(BJ), by up to 0.17 eV. The relaxed CoMe⁻ is taken as the quartet in every method.", "In ωB97M-V, CoMe2⁺ at the neutral's structure is a mixture of spins (⟨S²⟩ is 2.74, against 2.00 for a pure triplet), and no energy is corrected for that.", "The lowest state of CoMe2⁺ at the neutral's structure differs from the neutral's by more than one electron's orbital, so a spectrum's first strong band may be another's.", "In the reference determinant of CCSD(T), CoMe2⁻ at the neutral's structure is a mixture of spins (⟨S²⟩ is 2.40, against 2.00 for a pure triplet), which makes CCSD(T) and B2GP-PLYP-D3(BJ) less sure.", "In B2GP-PLYP-D3(BJ), CoMe2⁻ at the neutral's structure slid away from the electronic state that it started in."]}, "run_times": ["search over shapes, conformers and spins, with the learned potential OrbMol-v2, 2 runs (5 to 9 atoms): 10 to 23 s each on 4 vCPUs (AMD EPYC, Intel Xeon).", "ωB97X-D3(BJ) relaxations of a neutral species, with its vibrations, and its single points in four functionals and with spin–orbit coupling, and its ions at that structure, its Hartree–Fock orbitals and its dipole in small fields, in PySCF, 3 runs (4 to 9 atoms): 35 to 932 s each on 4 vCPUs (AMD EPYC).", "CCSD(T) in a quadruple-zeta basis, in PySCF, 9 runs (5 to 9 atoms): 71 to 443 s each on 8 vCPUs (AMD EPYC).", "search over the ions' shapes, conformers and spins, with the learned potential OrbMol-v2, 3 runs (4 to 9 atoms): 18 to 46 s each on 4 vCPUs (AMD EPYC).", "ωB97X-D3(BJ) relaxations of a cation, with its vibrations, and its single points in four functionals and with spin–orbit coupling, in PySCF, 3 runs (4 to 9 atoms): 17 to 484 s each on 4 vCPUs (AMD EPYC, Intel Xeon).", "ωB97X-D3(BJ) relaxations of an anion, with its vibrations, and its single points in four functionals and with spin–orbit coupling, in PySCF, 3 runs (4 to 9 atoms): 29 to 639 s each on 4 vCPUs (AMD EPYC, Intel Xeon).", "CCSD(T) in a quadruple-zeta basis, in PySCF, 3 runs (4 atoms): 9 to 14 s each on 4 vCPUs (AMD EPYC)."]}